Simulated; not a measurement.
{"formula": "Ag5As", "space_group": "Amm2", "property": "plasma frequency and Fermi velocity", "method": {"name": "r²SCAN", "program": "The DFT code and BoltzTraP2 26.3.1", "known_error": "In our tests on 28 metals, its plasma frequencies missed the measured ones by 13% in the median and were mostly too high, most of all in the magnets Fe and FeSn, at 1.7 and 2.6 times the measured."}, "notes": ["BoltzTraP2 interpolated the bands from 864 irreducible k-points. The sums over the Fermi surface are at 300 K, without spin–orbit coupling. The plasma frequency is Drude's, unscreened. All electrons are taken to have one mean free path λ, which isn't calculated. Correlations that make electrons heavier are left out."], "values": {"plasma_frequency_eV": 5.72, "rms_fermi_velocity_1e5_m_per_s": 9.16, "resistivity_times_mean_free_path_1e-16_ohm_m2": 14.4, "lowest_plasma_frequency_eV": 5.24, "highest_plasma_frequency_eV": 6.29, "resistivity_times_mean_free_path_along_best_axis_1e-16_ohm_m2": 11.4, "resistivity_times_mean_free_path_along_worst_axis_1e-16_ohm_m2": 17.2}, "structure": {"cell": {"a": 4.764, "b": 2.914, "c": 15.28}, "sites": [["Ag", "2a", 0, 0, 0], ["Ag", "2a", 0, 0, 0.3337], ["Ag", "2a", 0, 0, 0.6648], ["Ag", "2b", 0.5, 0, 0.1067], ["Ag", "2b", 0.5, 0, 0.4429], ["As", "2b", 0.5, 0, 0.7729]], "relaxed_in": "r²SCAN", "starting_structure": "a calculated one from the Alexandria database"}, "ground_state": {"method": "r²SCAN", "program": "dft", "energy_above_hull_meV_per_atom": 86, "magnetic_order": "none"}, "notes_on_the_results": {"notes": ["The plasma frequency is 6.29 eV along b, 5.58 along a and 5.24 along c, with a root mean square of 5.72. On their own k-mesh, these sums have 0.26 states per eV and atom at the Fermi level.", "The resistivity times λ is 11.4 × 10⁻¹⁶ Ω m² along b, 15.8 along a and 17.2 along c, with a harmonic mean of 14.4."]}, "run_times": {"this_property": ["r²SCAN single point with band energies (6 atoms, 450 k-points, bands at 156 k-points): 27 s on 4 vCPUs (AMD EPYC).", "r²SCAN single point with band energies, 4 runs (6 atoms, 450 k-points): from 14 s (bands at 351 k-points) to 20 s (bands at 864 k-points) on 16 vCPUs (AMD EPYC), summing to 63 s.", "BoltzTraP2, band interpolation and Boltzmann transport, 3 runs (6 atoms, 4 bands): from 8 s (156 irreducible k-points) to 10 s (351 irreducible k-points) on 4 vCPUs (AMD EPYC), summing to 27 s.", "Together these used 20 vCPU-minutes."]}}